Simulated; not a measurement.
{"formula": "SrMg30MnO32", "space_group": "P4/mmm", "property": "relaxed structure and formation energy", "method": {"name": "r²SCAN+U (U = 1.7 eV on Mn)", "program": "dft", "known_error": "On oxides and halides with a U in our tests, it missed measured formation enthalpies by 0.03 eV per atom and volumes by 1% on average. Its competing phases and elements may have used any of our builds. Put on one zero, their energies agreed within 0.13 meV per atom in nine of ten, but about one magnetic run in fifty ended in another state."}, "notes": ["A learned potential took the relaxation's first steps, and DFT finished it. No distortion of lower symmetry was looked for, except any that an order of spins or orbitals brings, so the crystal may be unstable against one.", "The hull is built from a list of measured and predicted phases of these elements, in the same method. Most of those were relaxed by a learned potential and then loosely by DFT, which in a few left the potential's cell as it was.", "The energies of the metals with a U, and of O₂, F₂ and Cl₂, each have a shift that is fitted to measured formation enthalpies.", "A label such as Mg1 counts that element's sites, in the structure's order.", "The formation energy is relative to fcc Sr (ferromagnetic in r²SCAN, unlike the real metal; the moments lower that metal by about 8 meV per Sr atom), hcp Mg, Mn's fitted energy and O₂'s fitted energy.", "In our tests on oxides of divalent Mn or Ni, the gap in r²SCAN with a U was mostly too narrow, by up to 1.8 eV.", "r²SCAN+U can choose the wrong magnetic order, or give one to a crystal that really has none."], "caution": "Some of these results are doubtful; see the notes after them.", "values": {"formation_energy_eV_per_atom": -2.967, "energy_above_hull_meV_per_atom": 47, "band_gap_eV": 3.39, "density_g_per_cm3": 3.73, "volume_Å3_per_atom": 9.64, "magnetic_order": "ferromagnetic", "kind_of_order_is_decided_in_this_method": false, "net_moment_μB_per_formula_unit": 5.0, "dimensions_of_bonding": 3, "is_polar": false, "nearest_neighbours_Å": {"Mg–O": 1.95, "Mn–O": 2.15, "Sr–O": 2.3}, "neighbours": {"Sr": "6 O at 2.30 Å [SrO₆ octahedron]", "Mg1, Mg2 and Mg3": "6 O at 1.95 to 2.16 Å [MgO₆ octahedron, uneven bonds]", "Mg4": "6 O (2 at 1.96, 2 at 2.10 and 2 at 2.17 Å) [MgO₆ octahedron, uneven bonds]", "Mg5, Mg6, Mg7 and Mg8": "6 O at 2.08 to 2.18 Å [MgO₆ octahedron, angles 85 to 97°]", "Mn": "6 O (4 at 2.15 and 2 at 2.19 Å) [MnO₆ octahedron]", "O1 and O4": "5 Mg at 1.95 to 2.18 Å and 1 Sr at 2.30 Å", "O2 and O6": "5 Mg at 2.06 to 2.14 Å and 1 Mn at 2.15 to 2.19 Å", "O3, O5, O7 and O8": "6 Mg at 2.08 to 2.17 Å"}, "shortest_distances_of_other_pairs_Å": {"Mg–Mg": 2.95, "Mg–Mn": 2.96, "Sr–Mg": 3.06}, "lowest_mixture_of_other_formulas": [{"formula": "MgO", "space_group": "Fm-3m", "share_of_atoms": 0.938, "formation_energy_eV_per_atom": -3.047, "structure_is_from": "the Materials Project"}, {"formula": "SrMnO2", "space_group": "Pnma", "share_of_atoms": 0.062, "formation_energy_eV_per_atom": -2.532, "structure_is_from": "our own calculations"}], "energy_above_that_mixture_meV_per_atom": 47}, "structure": {"cell": {"a": 8.512, "c": 8.513}, "sites": [["Sr", "1a", 0, 0, 0], ["Mg", "1b", 0, 0, 0.5], ["Mg", "1d", 0.5, 0.5, 0.5], ["Mg", "2e", 0, 0.5, 0.5], ["Mg", "2f", 0, 0.5, 0], ["Mg", "4j", 0.2541, 0.2541, 0], ["Mg", "4k", 0.2505, 0.2505, 0.5], ["Mg", "8s", 0.2551, 0, 0.2552], ["Mg", "8t", 0.2495, 0.5, 0.2516], ["Mn", "1c", 0.5, 0.5, 0], ["O", "2g", 0, 0, 0.2705], ["O", "2h", 0.5, 0.5, 0.2575], ["O", "4i", 0, 0.5, 0.2547], ["O", "4l", 0.2699, 0, 0], ["O", "4m", 0.2535, 0, 0.5], ["O", "4n", 0.2469, 0.5, 0], ["O", "4o", 0.2501, 0.5, 0.5], ["O", "8r", 0.25, 0.25, 0.2498]], "relaxed_in": "r²SCAN+U (U = 1.7 eV on Mn)", "before_relaxation": {"source": "a calculated one from the Materials Project", "space_group": "P4/mmm", "cell": {"a": 8.615, "c": 8.614}, "sites": [["Sr", "1a", 0, 0, 0], ["Mg", "1b", 0, 0, 0.5], ["Mg", "1d", 0.5, 0.5, 0.5], ["Mg", "2e", 0, 0.5, 0.5], ["Mg", "2f", 0, 0.5, 0], ["Mg", "4j", 0.2539, 0.2539, 0], ["Mg", "4k", 0.2502, 0.2502, 0.5], ["Mg", "8s", 0.255, 0, 0.2549], ["Mg", "8t", 0.2492, 0.5, 0.2511], ["Mn", "1c", 0.5, 0.5, 0], ["O", "2g", 0, 0, 0.27], ["O", "2h", 0.5, 0.5, 0.2566], ["O", "4i", 0, 0.5, 0.2543], ["O", "4l", 0.2694, 0, 0], ["O", "4m", 0.2535, 0, 0.5], ["O", "4n", 0.2472, 0.5, 0], ["O", "4o", 0.2497, 0.5, 0.5], ["O", "8r", 0.2498, 0.2498, 0.2493]]}}, "notes_on_the_results": {"notes": ["Through its 6 O, Sr shares edges with 12 Mg, and corners with 6 Mg. Through its 6 O, each Mg shares edges with 0 to 1 Sr, 10 to 12 Mg and 0 to 1 Mn, and corners with 0 to 2 Sr, 2 to 6 Mg (Mg–O–Mg 173 to 180°) and 0 to 2 Mn. Through its 6 O, Mn shares edges with 12 Mg, and corners with 6 Mg.", "No other structure of this formula was found to lie lower.", "The magnetic order is undecided, since the lowest states are too close to rank with confidence. The spins lie 8.5 Å or more apart and hardly couple, so they would be paramagnetic at all but the lowest temperatures.", "The gap depends on the order: in r²SCAN+U and on the same k-points, another state, with opposed spins and no net moment, has a gap that is 0.06 eV wider.", "Occupations of the d shells' natural orbitals, out of 1 for each spin, with U = 1.7 eV on Mn: Mn, majority 1.00 × 5 and minority 0.11, 0.10, 0.04 × 3.", "Whether the band gap is direct is left open, since the calculated cell is nearly 32 copies of a smaller one, whose bands it folds together."]}, "run_times": {"relaxation_and_ground_state": ["The learned potential PET-OMat, first guess at the structure, which DFT may not use (64 atoms): 12 s on 4 vCPUs (AMD EPYC).", "r²SCAN+U single point, 10 runs (spin-polarised): from 10 s (64 atoms, 3×3×3 k-mesh) to 46 s (128 atoms, 3×3×3 k-mesh) on 16 vCPUs, summing to 4.9 min.", "r²SCAN+U relaxation (64 atoms, 3×3×3 k-mesh, spin-polarised, 5 steps): 39 s on 16 vCPUs (Intel Xeon).", "r²SCAN+U single point with band energies, 3 runs (64 atoms, 54 k-points, spin-polarised): from 40 s (bands at 12 k-points) to 2.1 min (bands at 53 k-points) on 16 vCPUs (Intel Xeon), summing to 4.1 min.", "Together these used 2.6 vCPU-hours."]}}